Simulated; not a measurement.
{"formula": "Y5Ge3C", "space_group": "P6_3/mcm", "property": "Bader charges", "method": {"name": "r²SCAN, with Bader's analysis of the density", "program": "our DFT code", "known_error": "In our tests on over 100 crystals, our DFT code's and VASP's mean charges of an element differed by 0.01 e in the median, and by about 0.3 e at most, in perchlorates, where our DFT code's match a calculation with all the electrons."}, "notes": ["Sites are numbered by element in the order of the structure's list, and are given only where an element's atoms differ by 0.05 e or more.", "A Bader charge is not an oxidation state: in a salt it's usually smaller, and in an alloy it also counts how the atoms share the space.", "Our own script averages the atoms' charges, and gives any maximum of the density on a bond between two like atoms of a non-metal or metalloid to those atoms.", "Electrons between the atoms, as in an electride, count as an atom's unless the density has a maximum there."], "structure": {"cell": {"a": 8.479, "c": 6.523}, "sites": [["Y", "4d", "1/3", "2/3", 0], ["Y", "6g", 0.2205, 0, 0.25], ["Ge", "6g", 0.5892, 0, 0.25], ["C", "2b", 0, 0, 0]], "relaxed_in": "r²SCAN", "starting_structure": "a calculated one from the Materials Project"}, "values": {"mean_charges_e": {"Y": 1.65, "Ge": -2.04, "C": -2.15}, "charges_of_unlike_sites_e": {"Y1": 1.57, "Y2": 1.71}, "mean_basin_volumes_Å3": {"Y": 16.3, "Ge": 34.3, "C": 18.5}}, "ground_state": {"method": "r²SCAN", "program": "our DFT code", "energy_above_hull_meV_per_atom": 34, "magnetic_order": "none"}, "run_times": {"this_property": ["Our DFT code, r²SCAN single point with Bader charges (18 atoms, 288 k-points): 13 s on 16 vCPUs (AMD EPYC)."]}}